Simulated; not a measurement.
{"material": "AlN with In on 16.7% of the cation sites, as a (0001) film at -1% biaxial strain", "series": ["AlN with 8 X on cation sites, in a cell of 48 formula units, as a film at -1% strain: the element X changes", "AlN with n In on cation sites, in a cell of 48 formula units, as a film at -1% strain: the number n changes", "AlN with 8 In on cation sites, in a cell of 48 formula units, as a film: the strain changes"], "method": "Plane-wave PAW DFT in our DFT code, with static nuclei, in a neutral periodic cell of 48 formula units, Al40In8N48. Structures were searched with the learned potential PET-MAD, which also proposed the steps, and relaxed on r²SCAN+rVV10's forces at the k-point (¼, ¼, ¼). Values in r²SCAN, PBEsol and LDA are each relaxed again in that functional, on its own lattice, and HSE06's are single points on the r²SCAN+rVV10 structures. Energies, gaps and charges are taken on four k-points that include Γ, after a search for lower electronic states, which also tries spin in the main method, and in the others if the gap is narrow. A gap is between the last filled and the first empty level there, a defect's included. The smooth cutoff is centred at 570 eV, or 510 eV in HSE06. The film is a bulk cell with no surfaces, whose plane is held at this strain from the same composition's stress-free wurtzite phase (positive is tensile). Its height is free. The cations are in one fixed quasi-random arrangement. Coordinations are Hoppe's effective ones, with their weighted bond lengths. The dopants' and vacancies' sites aren't searched again in the reversed state, so it can differ in energy. Uniform reversal is a climbing elastic band on which the columns of atoms along c are held in step. The atoms are otherwise free. A barrier is its top over the starting state. That top wasn't tested for a second unstable direction, so a lower way may lie beside it. The polarisation is half the charge that a reversal moves along c, by Berry phases. Those phases, and the images' and the reversed state's energies, are at (¼, ¼, ¼). The steepest slope is the field along c at which the band's own path would run downhill throughout. Nothing is relaxed in a field, so it only estimates the intrinsic coercive field. Real films switch by nuclei and moving walls, at lower fields. The free path holds no atoms, and its barrier depends on the cell's size. It was searched with PET-MAD, on which its way between the saddles rests. The other methods have only the saddle that is highest in the main one.", "known_errors": ["The checks against measurements give mean differences, for r²SCAN+rVV10 unless another method is named. Our marks were set beforehand. A value's is in brackets, and changes between compositions or stresses have to be within 50% of their size, with 80% going the right way.", "The polarisation, against the remanent one of AlScN, AlBN, AlYN, AlGdN, GaScN and ZnMgO films: 7% off on 15 values (mark 10%); the changes are 37% off; 6 of 6 go the right way. This met our marks.", "The steepest slope of a uniform reversal's energy against its polarisation, in stress-free cells, against alloy films' coercive fields: 4.0 times as large on 9 values (mark 50%). This missed our marks. In clamped AlScN it's 6 times. Films switch by nuclei and moving walls.", "That slope's relative changes, against those of coercive fields: the changes are 39% off; 12 of 14 go the right way. This met our marks.", "Barriers have no measured values. Other dopants weren't checked, nor the effects of vacancies.", "VASP's r²SCAN+rVV10 differs by 1% on 6 barriers (of 228 meV per formula unit on average).", "In undoped crystals, on 24 barriers (of 409 meV per formula unit on average), the differences from the RPA are 3% for r²SCAN+rVV10, 4% for r²SCAN, 8% for PBEsol, 4% for LDA and 2% for HSE06.", "The free path is searched twice, the second time harder, and the lower sound one is kept. ", "Our DFT code warns that the Berry phases' mesh is coarse, but 2×2×4 k-points changed 7 polarisations by 0.2% at most.", "Another quasi-random arrangement of the dopants changed 12 uniform barriers by 4% on average, and 19 meV per formula unit at most."], "starting_state": {"r²SCAN+rVV10": {"a_A": 3.14, "c_A": 5.13, "c_over_a": 1.634, "mean_u": 0.3777, "least_and_most_buckling_of_a_column_A": [0.42, 0.71], "volume_per_cation_site_A3": 21.91, "by_element": {"Al": {"coordination": 4.0, "bond_A": 1.89, "bader_charge_e": 2.5}, "In": {"coordination": 4.0, "bond_A": 2.105, "bader_charge_e": 1.55}, "N": {"coordination": 3.8, "bond_A": 1.908, "bader_charge_e": -2.34}}, "mean_stress_in_the_plane_GPa": -4.6}, "gap_eV": {"r²SCAN+rVV10": 3.46, "HSE06": 4.26}}, "uniform_reversal": {"by the layered hexagonal structure": {"motion": "Each buckled layer flattens, and buckles the other way.", "barrier_meV_per_formula_unit": {"r²SCAN+rVV10": 585.4, "r²SCAN": 582.8, "PBEsol": 549.7, "LDA": 569.4, "HSE06": 578.4}, "polarisation_uC_per_cm2": {"r²SCAN+rVV10": 135.1, "r²SCAN": 134.6, "PBEsol": 134.6, "LDA": 137.0}, "steepest_slope_as_a_field_there_and_back_MV_per_cm": {"r²SCAN+rVV10": [46.1, 45.8], "r²SCAN": [46.4, 46.1], "PBEsol": [43.1, 42.9], "LDA": [44.8, 44.6]}, "reversed_state's_energy_meV_per_formula_unit": {"r²SCAN+rVV10": 0.4, "r²SCAN": 0.4, "PBEsol": 0.3, "LDA": 0.3}, "r²SCAN+rVV10": {"anions'_mean_travel_against_the_cations_A": 1.255, "effective_charge_of_an_anion_over_that_travel_e": -2.94, "images": {"charge_switched_uC_per_cm2": [0.0, 6.2, 18.3, 37.7, 64.7, 98.4, 134.8, 171.2, 205.2, 232.2, 251.7, 263.9, 270.2], "energy_meV_per_formula_unit": [0.0, 20.6, 82.7, 195.7, 361.8, 522.2, 585.8, 522.2, 361.1, 195.4, 82.8, 20.9, 0.4], "largest_force_left_eV_per_A": 0.03}}, "top": {"r²SCAN+rVV10": {"a_A": 3.14, "c_A": 4.763, "c_over_a": 1.517, "mean_u": 0.4997, "least_and_most_buckling_of_a_column_A": [0.0, 0.0], "volume_per_cation_site_A3": 20.34, "by_element": {"Al": {"coordination": 3.2, "bond_A": 1.796, "bader_charge_e": 2.52}, "In": {"coordination": 3.5, "bond_A": 2.023, "bader_charge_e": 1.63}, "N": {"coordination": 3.1, "bond_A": 1.813, "bader_charge_e": -2.37}}, "mean_stress_in_the_plane_GPa": -35.4}, "gap_eV": {"r²SCAN+rVV10": 3.02, "HSE06": 3.75}}}}, "lowest_free_path_found": {"search": "PET-MAD relaxed 10 paths, towards 1 reversed state. The one that was kept, by its r²SCAN+rVV10 top, began as the route by the layered hexagonal structure, taken by single columns. It has 20 high summits in PET-MAD, of which r²SCAN+rVV10 refined 1.", "barrier_meV_per_formula_unit": {"r²SCAN+rVV10": 101.7, "r²SCAN": 96.9, "PBEsol": 98.9, "LDA": 103.7, "HSE06": 97.3}, "r²SCAN+rVV10": {"barrier_eV_per_cell": 4.88, "barrier_over_the_lowest_uniform_one": 0.17, "columns_at_the_top": {"under a fifth of the way": 7, "on their way": 1, "over four fifths of the way": 16}}, "top": {"r²SCAN+rVV10": {"a_A": 3.14, "c_A": 5.218, "c_over_a": 1.662, "mean_u": 0.5439, "least_and_most_buckling_of_a_column_A": [-0.73, 0.73], "volume_per_cation_site_A3": 22.28, "by_element": {"Al": {"coordination": 3.9, "bond_A": 1.88, "bader_charge_e": 2.5}, "In": {"coordination": 3.9, "bond_A": 2.102, "bader_charge_e": 1.56}, "N": {"coordination": 3.7, "bond_A": 1.898, "bader_charge_e": -2.34}}, "mean_stress_in_the_plane_GPa": -6.3}, "gap_eV": {"r²SCAN+rVV10": 3.25, "HSE06": 4.01}}}, "changes": {"from": "AlN with In on 16.7% of the cation sites, as a (0001) film at 0% biaxial strain", "the barrier to uniform reversal by the layered hexagonal structure, in meV per formula unit": {"r²SCAN+rVV10": 76.5, "r²SCAN": 73.0, "PBEsol": 75.7, "LDA": 79.8, "HSE06": 74.7, "methods_agree_on_the_sign": "yes"}, "the barrier on the lowest free path found, in meV per formula unit": {"r²SCAN+rVV10": -1.3, "r²SCAN": -1.9, "PBEsol": -0.6, "LDA": -0.3, "HSE06": -1.6, "methods_agree_on_the_sign": "too close to tell"}, "the polarisation that reverses by the layered hexagonal structure, in μC/cm²": {"r²SCAN+rVV10": 4.7, "r²SCAN": 4.5, "PBEsol": 4.7, "LDA": 4.9, "methods_agree_on_the_sign": "yes"}}, "r²SCAN+rVV10_structure_at_the_top_by_the_layered_hexagonal_structure": {"cell_A": [[9.421, 0.0, 0.0], [0.0, 10.878, 0.0], [0.0, 0.0, 9.527]], "fractional_positions": {"Al": "0.9972 0.0042 0.9618; 0.1631 0.2457 0.9662; 0.0018 0.1632 0.2217; 0.1651 0.4101 0.1979; 0.9953 0.9996 0.4792; 0.1594 0.2494 0.4719; 0.9972 0.1672 0.7194; 0.1598 0.4080 0.7383; 0.0008 0.4992 0.9528; 0.1628 0.7541 0.9680; 0.0024 0.6719 0.1992; 0.1635 0.9245 0.1947; 0.9969 0.5031 0.4905; 0.1572 0.7497 0.4684; 0.9968 0.6668 0.7395; 0.1617 0.9229 0.7431; 0.3327 0.0015 0.9696; 0.5009 0.2494 0.9776; 0.3300 0.1698 0.2047; 0.5021 0.4057 0.2104; 0.5049 0.2464 0.4574; 0.3300 0.1633 0.7323; 0.3330 0.4950 0.9649; 0.4963 0.7473 0.9697; 0.4979 0.9278 0.2393; 0.5050 0.7540 0.4729; 0.5019 0.9234 0.7019; 0.8352 0.2529 0.9676; 0.6695 0.1630 0.2310; 0.6736 0.0014 0.4733; 0.8362 0.2504 0.4759; 0.6722 0.1630 0.7092; 0.8365 0.4161 0.7228; 0.6675 0.5001 0.9654; 0.8320 0.7479 0.9575; 0.8391 0.9206 0.2298; 0.6742 0.5023 0.4689; 0.8386 0.7488 0.4847; 0.6706 0.6708 0.7175; 0.8365 0.9157 0.7126", "In": "0.3209 0.0058 0.4693; 0.5090 0.4068 0.7183; 0.3263 0.6614 0.2196; 0.3292 0.4918 0.4698; 0.3306 0.6733 0.7188; 0.6650 0.9978 0.9695; 0.8460 0.4173 0.2212; 0.6706 0.6731 0.2201", "N": "0.0004 0.0030 0.2181; 0.1617 0.2470 0.2038; 0.0001 0.1634 0.4788; 0.1430 0.4074 0.4724; 0.9975 0.0034 0.7225; 0.1651 0.2440 0.7340; 0.9951 0.1678 0.9621; 0.1642 0.4126 0.9638; 0.0241 0.5134 0.2140; 0.1541 0.7634 0.1875; 0.0007 0.6640 0.4781; 0.1458 0.9077 0.4693; 0.0016 0.5002 0.7291; 0.1479 0.7620 0.7486; 0.9953 0.6639 0.9603; 0.1643 0.9252 0.9682; 0.3309 0.0046 0.2116; 0.5022 0.2412 0.2182; 0.3305 0.1892 0.4623; 0.5216 0.4098 0.4574; 0.3306 0.9986 0.7271; 0.5007 0.2246 0.7162; 0.3342 0.1678 0.9744; 0.5000 0.4137 0.9705; 0.3345 0.4771 0.2068; 0.4948 0.7683 0.2454; 0.3288 0.6810 0.4707; 0.5107 0.9204 0.4758; 0.3199 0.4894 0.7282; 0.5161 0.7604 0.6969; 0.3322 0.6630 0.9684; 0.4824 0.9066 0.9648; 0.6699 0.9982 0.2302; 0.8366 0.2353 0.2352; 0.6704 0.1659 0.4672; 0.8345 0.4179 0.4829; 0.6722 0.9995 0.7122; 0.8328 0.2513 0.7078; 0.6697 0.1814 0.9728; 0.8369 0.4162 0.9608; 0.6563 0.4931 0.1944; 0.8524 0.7603 0.2285; 0.6709 0.6650 0.4766; 0.8339 0.9149 0.4778; 0.6831 0.5096 0.7394; 0.8355 0.7508 0.7134; 0.6638 0.6701 0.9606; 0.8487 0.9075 0.9644"}}, "run_times": ["one route's r²SCAN+rVV10 relaxations and elastic bands in our DFT code, with starts and steps from PET-MAD (96 atoms): 704 s on 8 vCPUs (AMD EPYC).", "a search for paths with PET-MAD, and its r²SCAN+rVV10 saddles in our DFT code, 2 runs (96 atoms): 2,454 to 5,610 s each on 16 vCPUs (AMD EPYC, Intel Xeon).", "r²SCAN+rVV10 single points in our DFT code, with a search for lower electronic states and Bader charges (96 atoms): 498 s on 8 vCPUs (Intel Xeon).", "the phases, bands and saddle relaxed again in r²SCAN, in our DFT code, with steps from PET-MAD (96 atoms): 538 s on 8 vCPUs (Intel Xeon).", "r²SCAN single points in our DFT code, with a search for lower electronic states (96 atoms): 59 s on 8 vCPUs (AMD EPYC).", "the phases, bands and saddle relaxed again in PBEsol, in our DFT code, with steps from PET-MAD (96 atoms): 522 s on 8 vCPUs (Intel Xeon).", "PBEsol single points in our DFT code, with a search for lower electronic states (96 atoms): 125 s on 8 vCPUs (Intel Xeon).", "the phases, bands and saddle relaxed again in LDA, in our DFT code, with steps from PET-MAD (96 atoms): 394 s on 8 vCPUs (Intel Xeon).", "LDA single points in our DFT code, with a search for lower electronic states (96 atoms): 87 s on 8 vCPUs (Intel Xeon).", "HSE06 single points in our DFT code, with a search for lower electronic states (96 atoms): 891 s on 16 vCPUs (Intel Xeon).", "r²SCAN+rVV10 single points in our DFT code, with a search for lower electronic states and Berry phases (96 atoms): 124 s on 8 vCPUs (Intel Xeon).", "r²SCAN single points in our DFT code, with a search for lower electronic states and Berry phases (96 atoms): 186 s on 8 vCPUs (Intel Xeon).", "PBEsol single points in our DFT code, with a search for lower electronic states and Berry phases (96 atoms): 98 s on 8 vCPUs (Intel Xeon).", "LDA single points in our DFT code, with a search for lower electronic states and Berry phases (96 atoms): 104 s on 8 vCPUs (Intel Xeon)."]}